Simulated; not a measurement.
{"formula": "Ba4AuGa", "space_group": "C2/c", "property": "electric field gradients and quadrupole couplings", "method": {"name": "r²SCAN", "program": "dft", "known_error": "These runs use the DFT code's usual PAW data, as the ground state did."}, "notes": ["The gradients are for atoms at rest. Vzz is the tensor's principal value of largest size. A coupling is the size of eQVzz/h, for the isotope's tabulated quadrupole moment Q (Stone, IAEA, INDC(NDS)-0833, 2021). A site's number counts its element's sites in the structure's order.", "Spin–orbit coupling is left out, which can move the gradients at and beside Au. In our tests it moved some heavy elements' by next to nothing, and Bi's in Bi₂Se₃ by over half.", "The gradients are those of the magnetic state, whose order, uneven filling of the orbitals or slight distortion can give a site a gradient or an asymmetry that the structure's symmetry forbids. Where it makes a site's atoms differ, the largest is given. An NQR line leaves out the hyperfine field of that order, which would split it.", "The remaining notes are on the crystal's structure and ground state.", "r²SCAN can give a metal moments that are too large, or that the real one lacks, and can choose the wrong order."], "caution": "Some of these results are doubtful; see the notes after them.", "values": {"sites": {"Ba1": {"Vzz_1e21_V_per_m2": 5.64, "asymmetry": 0.67, "isotope": "137Ba", "quadrupole_coupling_size_MHz": 32.2, "highest_NQR_line_MHz": 17.2}, "Ba2": {"Vzz_1e21_V_per_m2": 8.41, "asymmetry": 0.85, "isotope": "137Ba", "quadrupole_coupling_size_MHz": 48.0, "highest_NQR_line_MHz": 26.8}, "Au": {"Vzz_1e21_V_per_m2": 19.3, "asymmetry": 0.93, "Vzz_axis": "at 22° to its shortest bond (to Ba)", "isotope": "197Au", "quadrupole_coupling_size_MHz": 255, "highest_NQR_line_MHz": 145}, "Ga": {"Vzz_1e21_V_per_m2": 3.9, "asymmetry": 0.99, "isotope": "69Ga", "quadrupole_coupling_size_MHz": 16.1, "highest_NQR_line_MHz": 9.27}}}, "structure": {"cell": {"a": 10.691, "b": 15.518, "c": 7.854, "beta": 126.62}, "sites": [["Ba", "8f", 0.1245, 0.1839, 0.0928], ["Ba", "8f", 0.2013, 0.4469, 0.267], ["Au", "4e", 0, -0.0007, 0.25], ["Ga", "4e", 0, 0.6334, 0.25]], "relaxed_in": "r²SCAN", "starting_structure": "a calculated one from the Alexandria database"}, "ground_state": {"method": "r²SCAN", "program": "dft", "energy_above_hull_meV_per_atom": 52, "magnetic_order": "ferromagnetic", "kind_of_order_is_decided_in_this_method": false}, "notes_on_the_results": {"notes": ["The gradient at Au is less sure than the known error says. Those of linear gold(I) were 11 to 38% too small, and those of square-planar gold(III) up to 1.9 mm/s off, most of all where the measured one is near zero.", "At Ba1, Ba2 and Ga, a coarser mesh of k-points may change the gradient by up to a quarter, or by 0.04 × 10²¹ V/m² where it is small.", "Where the asymmetry is near 1, Vzz's sign and axis say little.", "The remaining notes are on the crystal's structure and ground state.", "Another structure of this formula, one from Alexandria in space group P4/mmm, lies 27 meV per atom below the crystal.", "The magnetic order is undecided, since no order with opposed spins was tried."]}, "run_times": {"this_property": ["r²SCAN single point with electric field gradients (12 atoms, 360 k-points, spin-polarised): 5.3 min on 16 vCPUs (Intel Xeon).", "r²SCAN single point with electric field gradients on a coarser k-mesh as a check (12 atoms, 168 k-points, spin-polarised): 3.3 min on 16 vCPUs (Intel Xeon).", "Together these used 2.3 vCPU-hours."]}}